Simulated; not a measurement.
{"formula": "TiCo6Zn5", "space_group": "P2/m", "property": "orbital make-up of the electronic states", "method": {"name": "r²SCAN, with Löwdin's projections of the states", "program": "our DFT code", "known_error": "In our tests on 61 crystals, our DFT code and VASP agreed within 0.05 eV on a centre and 1 point on a share nine times in ten, but another choice of orbitals often changes a share by 10 to 60% of itself, and typically moves a centre by 0.1 eV, or by 0.3 for an early metal's d and 0.7 for a metal's p."}, "notes": ["Our DFT code projects the states on free atoms' orbitals, made orthogonal by Löwdin's method, and our own script averages over energy, so counts and shares are approximate.", "A shell's centre is the mean energy of the middle 80% of its filled states, over all its element's atoms, and its marks are the means around their 10% and 90% points. Its count includes its share of the bonds, so a formally empty shell has one too.", "In our tests against measurement (in arXiv:1505.05245 and arXiv:2007.11150), r²SCAN put the d states of Zn and Cd 1.6 to 3.2 eV too high.", "Energies are from the Fermi level, and states are counted down to −12 eV, or −17 for Ti 3d and Zn 3d. A shell may have gaps between its marks, so its centre is a mean and needn't be a level. Weight in a distant band can pull a mark far out, and the centre too.", "Densities of states are of both spins, and are converged to about 5%, except beside narrow peaks and in dips. Those at the Fermi level are averaged over about 0.1 eV, so beside a steep edge they take in its tail.", "The rest of the states lies in shells that aren't named, such as most elements' outer s, or in no orbital, as between the atoms. Most metals' empty p shells aren't projected on, so their neighbours' counts and shares take in part of that weight.", "The remaining notes are on the crystal's structure and ground state.", "r²SCAN puts the magnetic metals Cr, Fe and Co too low in energy beside many of their compounds, so one that has been made can seem unstable, most of all where that element is among its competing phases.", "r²SCAN can give a metal moments that are too large, or that the real one lacks, and can choose the wrong order."], "caution": "The crystal's structure or ground state is in some doubt; see the notes after the results.", "values": {"filled_shells": {"Ti 3d": {"electrons_per_atom": 3.1, "centre_eV": -2.21, "lower_mark_eV": -4.9, "upper_mark_eV": -0.7}, "Co 3d": {"electrons_per_atom": 8.0, "centre_eV": -2.18, "lower_mark_eV": -3.9, "upper_mark_eV": -0.8}, "Zn 3d": {"electrons_per_atom": 10.0, "centre_eV": -7.4, "lower_mark_eV": -7.8, "upper_mark_eV": -6.8}}, "states_at_the_fermi_level_per_eV_per_atom": 0.44, "mean_states_per_eV_per_atom_in_ranges_from_the_fermi_level": {"−1.5 to 0 eV": 1.0, "−0.3 to 0 eV": 0.41, "0 to 0.3 eV": 0.52, "0 to 1.5 eV": 0.63}, "shares_at_the_fermi_level_percent": {"Co 3d": 65, "Ti 3d": 11, "Zn 3d": 1, "the rest": 22}, "states_at_the_fermi_level_per_eV_per_atom_of_its_element": {"Ti 3d": 0.6, "Co 3d": 0.57, "Zn 3d": 0.014}}, "structure": {"cell": {"a": 4.212, "b": 5.537, "c": 6.384, "beta": 101.41}, "sites": [["Ti", "1a", 0, 0, 0], ["Co", "2j", 0.5, 0.2555, 0], ["Co", "4o", 0.1432, 0.2458, 0.3407], ["Zn", "1b", 0, 0.5, 0], ["Zn", "2m", 0.3651, 0, 0.6763], ["Zn", "2n", 0.3591, 0.5, 0.6725]], "relaxed_in": "r²SCAN", "starting_structure": "a calculated one from the Alexandria database"}, "ground_state": {"method": "r²SCAN", "program": "our DFT code", "energy_above_hull_meV_per_atom": 100, "magnetic_order": "antiferromagnetic"}, "notes_on_the_results": {"notes": ["Within 1.5 eV of the Fermi level the density of states, per eV and atom and averaged over about 0.1 eV, is highest (1.52) at −1.05 eV. Within 1.5 eV of the Fermi level it is lowest (0.40) at −0.10 eV.", "The remaining notes are on the crystal's structure and ground state.", "The crystal's relaxation began in space group Cmmm with 12 atoms in the primitive cell, and didn't keep that symmetry.", "The pattern of the opposed spins is in doubt, since the order that was lowest in rougher runs seems to lack a change of structure by which the ground state gained."]}, "run_times": {"this_property": ["Our DFT code, r²SCAN single point with density of states (24 atoms, 6×6×6 k-mesh, 11×11×11 k-mesh for the density of states, spin-polarised): 4.3 min on 16 vCPUs (AMD EPYC)."]}}